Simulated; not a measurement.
{"formula": "VS", "space_group": "Cmcm", "property": "core-level shift in X-ray photoemission", "of": {"line": "S 2p", "reference": "2H-TaS₂, in space group 194"}, "method": {"name": "r²SCAN without spin–orbit coupling, with a core electron taken out of one atom in a supercell of 32 atoms, and the valence electrons relaxed (ΔSCF). Our own script subtracts the reference crystal's result", "program": "VASP 6.6.1, with our DFT code and pydefect 0.10.1 for a charged supercell's images", "known_error": "Our only tests on magnets were ten lines of Fe, Co, Ni, NiO, Co₃Sn₂S₂, CuBi₂O₄ and VN (to which r²SCAN gives moments), of which divalent Cu's lay 1.5 eV below the measured one, and the others from 0.7 below to 0.4 above, while in ionic oxides without moments most lines were about 1 eV too high."}, "notes": ["The spins were started in the crystal's antiferromagnetic order. The reference, 2H-TaS₂, is calculated with no moments allowed, so any shift includes what the moments themselves do.", "The hole leaves the supercell charged. The screening part includes a correction of +0.26 eV for its periodic images, with the electrons' permittivity of 9.5 to 11.0 that our DFT code gives in PBEsol+U.", "Counted from the valence band's top, as the known error's measurements of such crystals are too, a shift tells as much of that top as of the atom's charge. Counted from the Fermi level, as most spectra are, the line would lie higher by up to that top's real distance from the conduction band. The top is r²SCAN's, whose error differs between kinds of state, so a small shift between two crystals with unlike tops may be the functional's.", "A positive shift is a higher binding energy than the reference's. The initial-state part is from the level's depth in the ground state, and the screening part is positive where the hole is screened less well than in the reference. Satellites, vibrations and surfaces are left out.", "The level's depth is from the crystal's own cell, and the screening part from two runs of the supercell with the same settings, with the hole and without. There the hole's atom is a species of its own, and the others may have softer PAW files.", "The reference was calculated at its measured structure.", "The remaining notes are on the crystal's structure and ground state.", "The crystal's structure is within 0.1 Å of space group P6_3/mmc.", "r²SCAN can choose the wrong magnetic order, or give one to a crystal that really has none."], "caution": "The crystal's structure or ground state is in some doubt; see the notes after the results.", "values": {"binding_energy_from_the_valence_band_top_eV": 162.21, "binding_energy_shift_eV": 1.4, "initial_state_part_eV": 0.83, "screening_part_eV": 0.56, "counted_from": "the valence band's top", "reference_counted_from": "the Fermi level"}, "structure": {"cell": {"a": 3.483, "b": 6.154, "c": 5.848}, "sites": [["V", "4a", 0, 0, 0], ["S", "4c", 0, 0.3296, 0.25]], "relaxed_in": "r²SCAN", "starting_structure": "a measured one from the Crystallography Open Database"}, "ground_state": {"method": "r²SCAN", "program": "our DFT code", "energy_above_hull_meV_per_atom": 0, "magnetic_order": "antiferromagnetic"}, "notes_on_the_results": {"notes": ["The remaining notes are on the crystal's structure and ground state.", "Its volume ends 11% larger than in the measured structure from which it began, which is beyond the usual error.", "The crystal's relaxation began in space group Pnma with 8 atoms in the primitive cell, and ended within 0.03 Å of the higher symmetry of space group Cmcm.", "In its magnetic order, a distortion shifts atoms by up to 0.09 Å, which is averaged out in the structure that is given.", "Without a U, the gap in r²SCAN of a compound with moments on an open d shell can be several times too narrow."]}, "run_times": {"this_property": ["Our DFT code, PBEsol+U DFPT permittivity and Born charges with their ground state (16 atoms, 96 k-points, 384-point k-mesh for the field's response in a reduced basis, spin-polarised): 2.4 min on 16 vCPUs (AMD EPYC).", "pydefect, image-charge correction: 2 s on 4 vCPUs (AMD EPYC).", "Its runs, timed or not, include those on its reference."]}}